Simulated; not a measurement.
{"material": "Pd₃Sn on AlN(000-1)", "family": "contacts to nitride semiconductors", "design": {"semiconductor": "AlN", "face": "(000-1)", "contact": "Pd3Sn"}, "name": "Pd₃Sn on AlN(000-1)", "semiconductor": "AlN", "semiconductor_face": "(000-1)", "contact": "Pd3Sn", "contact_structure": "relaxed from COD 9004160", "contact_space_group": "Pm-3m", "spin": "none, so any magnetic order is left out", "terminating_element": null, "segregated_element": null, "method": "Periodic cells of alternating semiconductor and contact, each with two interfaces and its own orientation of the contact, which takes the strain. The learned potential PET-MAD chose each cell's endings and arrangement. Our DFT code then relaxed all but the semiconductor's middle in r²SCAN (PAW, 480 eV). A barrier joins r²SCAN's Fermi level to the bulk's HSE06 band edges through the electrostatic potential in that middle, with spin–orbit coupling in the valence edge. It is the named face's, and the interface energy is the mean of that face's and the opposite one's. The interface energy is against the bulk semiconductor and the strained contact, whose strain energy is the learned potential's, at the chemical potentials given, which are in the middle of any range that is left free, and against the pure element for any added atoms. That with no reservoir has each cell at the potentials that favour it least, of those that the two crystals allow. A relaxation has settled once its forces are under 0.12 eV/Å and the next step promises under 0.03 eV, or once they are under 0.35 eV/Å and two steps have gained under 0.03 eV.", "check_against_measurements": {"summary": "This method failed its comparison with measurements on such contacts. Against published electron barriers of 13 contacts on GaN and AlN, it was 1.16 eV off (root mean square), though studies of n-type and p-type layers differ by more than that among themselves. Within one study, the difference between two contacts was 1.00 eV off, which is worse than the 0.42 eV of predicting none. AlGaN₂, BN, most compounds and interface energies are unchecked. That comparison came before the search was made to favour stoichiometric faces, and a rerun of most of its cases was still worse than predicting none. The calculated gaps of GaN and AlN are 3.15 and 5.61 eV, against a measured 3.43 (Liu et al., MRS Proceedings) and 6.02 (Physical Review B 82, 075208, 2010). So these values are this method's, and aren't known to be a real contact's.", "properties": {}}, "notes": ["on this polar face the barrier is rough, as the potential's slope in the semiconductor's middle is followed in a straight line to the face", "every interface is clean and at 0 K; the search lets the outer 3 to 4 Å of each crystal mix, which for a reactive metal can take up most or all of the contact, as that may be only 11 Å thick", "the search is short and can miss the lowest arrangement, and the barriers have no image lowering or band bending", "the k-mesh is shifted to leave out the zone's centre, so states at a band's very edge aren't sampled; a negative barrier means that the Fermi level lies in the band, and its size is rough", "VASP supplied the band edges' small steps from the k-mesh to the true extrema, and the spin–orbit shift", "in choosing the cells, any more or less N than a stoichiometric face has was priced at whichever end of the semiconductor's range of chemical potentials favours it least", "the search could add or remove outer atoms, so the element that meets the contact needn't be the one that usually ends this face"], "electron_barrier_eV": 3.6, "hole_barrier_eV": 2.01, "hse06_band_gap_eV": 5.61, "interface_energy_J_per_m2": 2.12, "interface_energy_with_no_reservoir_J_per_m2": 2.19, "values_are": "means over the cells", "cells_without_a_result": 0, "barrier_standard_error_eV": 0.19, "barrier_standard_error_is": "from the 0.27 eV by which such a contact's cells usually scatter", "chemical_potentials_against_the_elements_eV": {"Al": -1.63, "N": -1.63, "Pd": -0.36, "Sn": -1.08}, "cells": [{"contact_face": "(100)", "contact_strains_percent": [-1.2, -5.0], "area_angstrom2": 75.2, "formula": "Al81N81Pd59Sn20", "electron_barrier_eV": 3.66, "hole_barrier_eV": 1.95, "interface_energy_J_per_m2": 1.92, "rough_electron_barrier_at_the_opposite_face_eV": 2.99, "k_mesh": [6, 2, 1], "largest_force_eV_per_angstrom": 0.099, "relaxation_settled": true, "thickest_mixed_layer_angstrom": 0.0, "contact_atoms": 79, "contact_atoms_over_3.6_angstrom_from_the_semiconductors": 60, "structure_from_the_learned_potential": {"lattice_angstrom": [[4.659, 2.69, 0.0], [-9.318, 10.759, 0.0], [-1.26, 0.327, 39.361]], "species": ["Sn", "Sn", "Sn", "Sn", "Sn", "Pd", "Pd", "Pd", "Pd", "Pd", "Pd", "Pd", "Pd", "Pd", "Pd", "Pd", "Pd", "Pd", "Pd", "Pd", "Al", "Al", "Al", "Al", "Al", "Al", "Al", "Al", "Al", "N", "N", "N", "N", "N", "N", "N", "N", "N", "Al", "Al", "Al", "Al", "Al", "Al", "Al", "Al", "Al", "N", "N", "N", "N", "N", "N", "N", "N", "N", "Al", "Al", "Al", "Al", "Al", "Al", "Al", "Al", "Al", "N", "N", "N", "N", "N", "N", "N", "N", "N", "Al", "Al", "Al", "Al", "Al", "Al", "Al", "Al", "Al", "N", "N", "N", "N", "N", "N", "N", "N", "N", "Al", "Al", "Al", "Al", "Al", "Al", "Al", "Al", "Al", "N", "N", "N", "N", "N", "N", "N", "N", "N", "Al", "Al", "Al", "Al", "Al", "Al", "Al", "Al", "Al", "N", "N", "N", "N", "N", "N", "N", "N", "N", "Al", "Al", "Al", "Al", "Al", "Al", "Al", "Al", "Al", "N", "N", "N", "N", "N", "N", "N", "N", "N", "Al", "Al", "Al", "Al", "Al", "Al", "Al", "Al", "Al", "N", "N", "N", "N", "N", "N", "N", "N", "N", "Al", "Al", "Al", "Al", "Al", "Al", "Al", "Al", "Al", "N", "N", "N", "N", "N", "N", "N", "N", "N", "Pd", "Pd", "Sn", "Sn", "Sn", "Sn", "Pd", "Pd", "Sn", "Pd", "Pd", "Pd", "Pd", "Pd", "Pd", "Pd", "Pd", "Pd", "Pd", "Pd", "Sn", "Pd", "Sn", "Pd", "Sn", "Pd", "Sn", "Pd", "Sn", "Pd", "Pd", "Pd", "Pd", "Pd", "Pd", "Pd", "Pd", "Pd", "Pd", "Pd", "Sn", "Pd", "Sn", "Pd", "Sn", "Pd", "Sn", "Pd", "Sn", "Pd", "Pd", "Pd", "Pd", "Pd", "Pd", "Pd", "Pd", "Pd", "Pd"], "cartesian_positions_angstrom": [[-4.661, 8.074, -14.527], [1.875, 2.145, -14.531], [-1.864, 3.248, -14.531], [-3.723, 11.85, -14.467], [-0.923, 6.995, -14.463], [-3.271, 5.664, -14.561], [-6.054, 10.484, -14.564], [0.487, 4.564, -14.542], [-0.468, 0.835, -14.539], [-2.32, 9.425, -14.506], [-1.442, 5.059, -12.472], [-5.672, 12.37, -12.47], [-7.958, 10.98, -12.452], [0.879, 6.448, -12.453], [-4.201, 9.973, -12.455], [-2.811, 7.527, -12.45], [0.098, 2.72, -12.447], [2.4, 4.111, -12.447], [-5.111, 6.191, -12.42], [-6.49, 8.62, -12.42], [-3.1, 5.4, -10.361], [-6.19, 10.754, -10.361], [-4.639, 8.079, -10.344], [1.567, 2.685, -10.289], [-1.55, 2.701, -10.289], [0.002, 5.366, -10.273], [4.648, 2.697, -10.27], [-1.565, 8.066, -10.234], [-3.114, 10.75, -10.236], [-4.651, 6.285, -9.693], [-6.199, 8.967, -9.694], [-7.75, 11.651, -9.69], [-3.101, 3.6, -9.69], [-1.551, 6.271, -9.667], [0.007, 3.581, -9.667], [-4.661, 11.659, -9.666], [3.106, 3.594, -9.665], [-3.11, 8.963, -9.641], [-6.207, 8.967, -7.757], [-4.655, 6.28, -7.756], [-7.758, 11.65, -7.756], [-3.108, 3.595, -7.756], [-1.556, 6.27, -7.746], [0.002, 3.581, -7.743], [-4.666, 11.656, -7.745], [3.103, 3.59, -7.742], [-3.112, 8.963, -7.73], [-3.104, 10.764, -7.181], [-1.548, 8.068, -7.181], [0.003, 5.378, -7.181], [0.001, 0.003, -7.18], [-6.212, 10.755, -7.175], [-3.109, 5.381, -7.175], [-1.557, 2.694, -7.177], [1.554, 2.683, -7.176], [-4.664, 8.066, -7.171], [-6.212, 10.758, -5.266], [-4.661, 8.068, -5.263], [-3.104, 10.761, -5.268], [-3.107, 5.38, -5.266], [-1.55, 8.068, -5.268], [-1.554, 2.691, -5.266], [0.002, 5.379, -5.268], [0.002, 0.001, -5.268], [1.554, 2.687, -5.266], [1.553, 0.895, -4.685], [-6.213, 8.965, -4.684], [-4.659, 11.656, -4.688], [-4.659, 6.275, -4.684], [-3.106, 8.965, -4.69], [-3.107, 3.586, -4.685], [-1.553, 6.275, -4.688], [3.106, 3.586, -4.688], [0.0, 3.586, -4.688], [1.553, 0.897, -2.781], [-6.212, 8.966, -2.781], [-4.659, 11.656, -2.781], [-4.659, 6.276, -2.781], [-3.106, 8.966, -2.781], [-3.106, 3.586, -2.781], [-1.553, 6.276, -2.781], [3.106, 3.586, -2.781], [0.0, 3.586, -2.781], [-6.212, 10.759, -2.193], [-4.659, 8.069, -2.193], [-3.106, 10.759, -2.193], [-3.106, 5.38, -2.193], [-1.553, 8.069, -2.193], [-1.553, 2.69, -2.193], [0.0, 5.38, -2.193], [0.0, 0.0, -2.193], [1.553, 2.69, -2.193], [-6.212, 10.759, -0.294], [-4.659, 8.069, -0.294], [-3.106, 10.759, -0.294], [-3.106, 5.38, -0.294], [-1.553, 8.069, -0.294], [-1.553, 2.69, -0.294], [0.0, 5.38, -0.294], [0.0, 0.0, -0.294], [1.553, 2.69, -0.294], [1.553, 0.897, 0.294], [-6.212, 8.966, 0.294], [-4.659, 11.656, 0.294], [-4.659, 6.276, 0.294], [-3.106, 8.966, 0.294], [-3.106, 3.586, 0.294], [-1.553, 6.276, 0.294], [3.106, 3.586, 0.294], [0.0, 3.586, 0.294], [1.553, 0.897, 2.193], [-6.212, 8.966, 2.193], [-4.659, 11.656, 2.193], [-4.659, 6.276, 2.193], [-3.106, 8.966, 2.193], [-3.106, 3.586, 2.193], [-1.553, 6.276, 2.193], [3.106, 3.586, 2.193], [0.0, 3.586, 2.193], [-6.212, 10.759, 2.781], [-4.659, 8.069, 2.781], [-3.106, 10.759, 2.781], [-3.106, 5.38, 2.781], [-1.553, 8.069, 2.781], [-1.553, 2.69, 2.781], [0.0, 5.38, 2.781], [0.0, 0.0, 2.781], [1.553, 2.69, 2.781], [-6.211, 10.759, 4.675], [-4.656, 8.068, 4.68], [-3.105, 10.759, 4.675], [-3.103, 5.376, 4.682], [-1.55, 8.066, 4.684], [-1.554, 2.693, 4.682], [0.0, 5.379, 4.679], [0.001, 0.002, 4.68], [1.552, 2.693, 4.684], [1.555, 0.898, 5.267], [-6.211, 8.965, 5.262], [-4.659, 11.655, 5.262], [-4.653, 6.27, 5.272], [-3.103, 8.967, 5.267], [-3.112, 3.583, 5.288], [-1.549, 6.268, 5.285], [3.105, 3.594, 5.272], [-0.005, 3.592, 5.285], [-4.659, 11.659, 7.156], [-6.21, 8.964, 7.156], [-7.76, 11.653, 7.165], [-3.106, 8.971, 7.165], [-4.651, 6.27, 7.17], [3.104, 3.596, 7.17], [-1.55, 6.268, 7.186], [-0.005, 3.593, 7.186], [1.548, 6.273, 7.19], [4.655, 2.692, 7.736], [1.548, 2.694, 7.743], [-1.552, 8.063, 7.742], [-4.659, 8.065, 7.735], [-3.107, 10.771, 7.752], [-6.202, 10.752, 7.752], [-3.097, 5.368, 7.791], [-1.558, 2.702, 7.791], [0.001, 5.379, 7.837], [1.593, 2.669, 9.632], [-1.55, 8.111, 9.631], [0.002, 0.027, 9.633], [-4.633, 8.055, 9.633], [-6.217, 10.75, 9.655], [-3.115, 10.756, 9.656], [-1.549, 2.667, 9.693], [-3.122, 5.391, 9.693], [-0.012, 5.37, 9.749], [-7.756, 11.638, 10.166], [-3.114, 8.98, 10.166], [-4.66, 6.274, 10.19], [3.106, 3.584, 10.191], [-4.669, 11.672, 10.221], [-6.201, 8.947, 10.221], [-1.57, 6.305, 10.292], [0.018, 3.554, 10.294], [-3.102, 3.587, 10.334], [-7.616, 11.369, 12.336], [-3.281, 9.241, 12.337], [0.357, 2.89, 12.338], [-1.978, 6.932, 12.339], [-5.998, 8.556, 12.337], [-4.906, 12.043, 12.339], [-4.652, 6.208, 12.388], [3.047, 3.632, 12.39], [1.549, 6.262, 12.493], [-3.123, 11.636, 14.298], [-5.454, 10.293, 14.3], [-0.318, 6.79, 14.405], [1.068, 4.386, 14.415], [-2.66, 5.439, 14.424], [-1.272, 3.035, 14.429], [0.132, 0.614, 14.585], [-4.053, 7.863, 14.585], [2.464, 1.965, 14.59], [-1.717, 9.207, 14.59], [-3.643, 9.849, 16.535], [-5.903, 8.385, 16.527], [-4.487, 5.927, 16.582], [-2.196, 7.341, 16.543], [2.901, 3.893, 16.584], [0.609, 2.483, 16.543], [-7.262, 10.732, 16.534], [-4.999, 12.196, 16.528], [-0.792, 4.918, 16.539], [1.538, 6.256, 16.555], [-5.451, 10.29, 18.644], [-4.055, 7.877, 18.596], [-1.729, 9.218, 18.598], [-0.327, 6.79, 18.642], [1.066, 4.375, 18.639], [2.469, 1.945, 18.597], [0.147, 0.602, 18.598], [-3.12, 11.635, 18.646], [-2.65, 5.448, 18.639], [-1.256, 3.035, 18.638], [-3.583, 9.74, 20.689], [-5.917, 8.408, 20.702], [-4.524, 6.002, 20.689], [-2.189, 7.333, 20.691], [2.942, 3.824, 20.68], [0.611, 2.483, 20.694], [-7.316, 10.836, 20.696], [-4.981, 12.168, 20.688], [-0.793, 4.911, 20.702], [1.537, 6.258, 20.703], [-5.442, 10.288, 22.772], [-4.05, 7.874, 22.774], [-1.727, 9.21, 22.764], [-0.327, 6.793, 22.763], [1.079, 4.366, 22.754], [2.477, 1.948, 22.768], [0.138, 0.602, 22.761], [-3.124, 11.63, 22.76], [-2.654, 5.455, 22.77], [-1.256, 3.027, 22.755]]}, "structure_relaxed_in_r2scan": {"lattice_angstrom": [[4.659, 2.69, 0.0], [-9.318, 10.759, 0.0], [-1.256, 0.343, 39.333]], "species": ["Sn", "Sn", "Sn", "Sn", "Sn", "Pd", "Pd", "Pd", "Pd", "Pd", "Pd", "Pd", "Pd", "Pd", "Pd", "Pd", "Pd", "Pd", "Pd", "Pd", "Al", "Al", "Al", "Al", "Al", "Al", "Al", "Al", "Al", "N", "N", "N", "N", "N", "N", "N", "N", "N", "Al", "Al", "Al", "Al", "Al", "Al", "Al", "Al", "Al", "N", "N", "N", "N", "N", "N", "N", "N", "N", "Al", "Al", "Al", "Al", "Al", "Al", "Al", "Al", "Al", "N", "N", "N", "N", "N", "N", "N", "N", "N", "Al", "Al", "Al", "Al", "Al", "Al", "Al", "Al", "Al", "N", "N", "N", "N", "N", "N", "N", "N", "N", "Al", "Al", "Al", "Al", "Al", "Al", "Al", "Al", "Al", "N", "N", "N", "N", "N", "N", "N", "N", "N", "Al", "Al", "Al", "Al", "Al", "Al", "Al", "Al", "Al", "N", "N", "N", "N", "N", "N", "N", "N", "N", "Al", "Al", "Al", "Al", "Al", "Al", "Al", "Al", "Al", "N", "N", "N", "N", "N", "N", "N", "N", "N", "Al", "Al", "Al", "Al", "Al", "Al", "Al", "Al", "Al", "N", "N", "N", "N", "N", "N", "N", "N", "N", "Al", "Al", "Al", "Al", "Al", "Al", "Al", "Al", "Al", "N", "N", "N", "N", "N", "N", "N", "N", "N", "Pd", "Pd", "Sn", "Sn", "Sn", "Sn", "Pd", "Pd", "Sn", "Pd", "Pd", "Pd", "Pd", "Pd", "Pd", "Pd", "Pd", "Pd", "Pd", "Pd", "Sn", "Pd", "Sn", "Pd", "Sn", "Pd", "Sn", "Pd", "Sn", "Pd", "Pd", "Pd", "Pd", "Pd", "Pd", "Pd", "Pd", "Pd", "Pd", "Pd", "Sn", "Pd", "Sn", "Pd", "Sn", "Pd", "Sn", "Pd", "Sn", "Pd", "Pd", "Pd", "Pd", "Pd", "Pd", "Pd", "Pd", "Pd", "Pd"], "cartesian_positions_angstrom": [[-4.674, 8.054, -14.583], [1.864, 2.139, -14.576], [-1.874, 3.23, -14.576], [-3.725, 11.842, -14.517], [-0.924, 6.995, -14.518], [-3.259, 5.653, -14.535], [-6.041, 10.469, -14.54], [0.473, 4.547, -14.527], [-0.486, 0.828, -14.52], [-2.35, 9.416, -14.496], [-1.446, 5.025, -12.482], [-5.679, 12.364, -12.488], [-7.961, 10.969, -12.489], [0.856, 6.447, -12.488], [-4.219, 9.938, -12.451], [-2.803, 7.509, -12.459], [0.083, 2.681, -12.446], [2.363, 4.108, -12.443], [-5.123, 6.2, -12.449], [-6.52, 8.601, -12.443], [-3.094, 5.4, -10.36], [-6.19, 10.762, -10.36], [-4.639, 8.082, -10.347], [1.558, 2.697, -10.291], [-1.546, 2.694, -10.292], [0.002, 5.367, -10.292], [4.648, 2.701, -10.294], [-1.57, 8.074, -10.253], [-3.113, 10.744, -10.25], [-4.649, 6.287, -9.682], [-6.2, 8.972, -9.684], [-7.751, 11.662, -9.682], [-3.096, 3.598, -9.682], [-1.544, 6.281, -9.661], [0.003, 3.589, -9.645], [-4.652, 11.665, -9.662], [3.109, 3.59, -9.646], [-3.111, 8.964, -9.624], [-6.207, 8.968, -7.77], [-4.655, 6.281, -7.769], [-7.759, 11.654, -7.771], [-3.106, 3.594, -7.771], [-1.552, 6.274, -7.761], [0.0, 3.584, -7.748], [-4.662, 11.66, -7.761], [3.103, 3.59, -7.749], [-3.112, 8.963, -7.737], [-3.104, 10.766, -7.173], [-1.547, 8.07, -7.172], [0.004, 5.382, -7.172], [0.003, 0.004, -7.172], [-6.211, 10.758, -7.173], [-3.107, 5.383, -7.173], [-1.558, 2.694, -7.167], [1.554, 2.685, -7.167], [-4.665, 8.067, -7.164], [-6.212, 10.759, -5.271], [-4.662, 8.068, -5.266], [-3.105, 10.763, -5.27], [-3.106, 5.381, -5.271], [-1.55, 8.069, -5.27], [-1.555, 2.692, -5.268], [0.002, 5.382, -5.271], [0.002, 0.001, -5.27], [1.553, 2.687, -5.268], [1.554, 0.896, -4.681], [-6.212, 8.967, -4.68], [-4.659, 11.657, -4.683], [-4.658, 6.276, -4.68], [-3.106, 8.967, -4.685], [-3.107, 3.588, -4.68], [-1.553, 6.276, -4.683], [3.106, 3.587, -4.683], [0.0, 3.587, -4.683], [1.553, 0.897, -2.781], [-6.212, 8.966, -2.781], [-4.659, 11.656, -2.781], [-4.659, 6.276, -2.781], [-3.106, 8.966, -2.781], [-3.106, 3.586, -2.781], [-1.553, 6.276, -2.781], [3.106, 3.586, -2.781], [0.0, 3.586, -2.781], [-6.212, 10.759, -2.193], [-4.659, 8.069, -2.193], [-3.106, 10.759, -2.193], [-3.106, 5.38, -2.193], [-1.553, 8.069, -2.193], [-1.553, 2.69, -2.193], [0.0, 5.38, -2.193], [0.0, 0.0, -2.193], [1.553, 2.69, -2.193], [-6.212, 10.759, -0.294], [-4.659, 8.069, -0.294], [-3.106, 10.759, -0.294], [-3.106, 5.38, -0.294], [-1.553, 8.069, -0.294], [-1.553, 2.69, -0.294], [0.0, 5.38, -0.294], [0.0, 0.0, -0.294], [1.553, 2.69, -0.294], [1.553, 0.897, 0.294], [-6.212, 8.966, 0.294], [-4.659, 11.656, 0.294], [-4.659, 6.276, 0.294], [-3.106, 8.966, 0.294], [-3.106, 3.586, 0.294], [-1.553, 6.276, 0.294], [3.106, 3.586, 0.294], [0.0, 3.586, 0.294], [1.553, 0.897, 2.193], [-6.212, 8.966, 2.193], [-4.659, 11.656, 2.193], [-4.659, 6.276, 2.193], [-3.106, 8.966, 2.193], [-3.106, 3.586, 2.193], [-1.553, 6.276, 2.193], [3.106, 3.586, 2.193], [0.0, 3.586, 2.193], [-6.212, 10.759, 2.781], [-4.659, 8.069, 2.781], [-3.106, 10.759, 2.781], [-3.106, 5.38, 2.781], [-1.553, 8.069, 2.781], [-1.553, 2.69, 2.781], [0.0, 5.38, 2.781], [0.0, 0.0, 2.781], [1.553, 2.69, 2.781], [-6.211, 10.759, 4.68], [-4.655, 8.067, 4.686], [-3.105, 10.758, 4.68], [-3.103, 5.374, 4.688], [-1.55, 8.066, 4.691], [-1.555, 2.693, 4.688], [-0.0, 5.378, 4.684], [0.0, 0.003, 4.686], [1.552, 2.692, 4.692], [1.557, 0.898, 5.263], [-6.21, 8.965, 5.254], [-4.658, 11.656, 5.254], [-4.651, 6.269, 5.268], [-3.102, 8.967, 5.263], [-3.112, 3.582, 5.286], [-1.549, 6.267, 5.28], [3.105, 3.595, 5.268], [-0.005, 3.593, 5.28], [-4.658, 11.657, 7.155], [-6.209, 8.963, 7.155], [-7.758, 11.65, 7.17], [-3.106, 8.972, 7.17], [-4.648, 6.267, 7.175], [3.105, 3.597, 7.175], [-1.548, 6.266, 7.19], [-0.004, 3.593, 7.19], [1.549, 6.272, 7.196], [4.655, 2.69, 7.72], [1.549, 2.693, 7.73], [-1.55, 8.061, 7.73], [-4.659, 8.063, 7.72], [-3.106, 10.773, 7.74], [-6.198, 10.749, 7.74], [-3.093, 5.366, 7.784], [-1.556, 2.704, 7.784], [0.002, 5.378, 7.834], [1.594, 2.665, 9.627], [-1.552, 8.112, 9.628], [0.004, 0.026, 9.626], [-4.632, 8.055, 9.625], [-6.214, 10.746, 9.654], [-3.116, 10.76, 9.655], [-1.548, 2.668, 9.699], [-3.119, 5.39, 9.699], [-0.012, 5.369, 9.762], [-7.753, 11.634, 10.135], [-3.116, 8.982, 10.135], [-4.66, 6.274, 10.165], [3.107, 3.582, 10.165], [-4.67, 11.678, 10.211], [-6.196, 8.94, 10.211], [-1.573, 6.312, 10.293], [0.024, 3.546, 10.293], [-3.098, 3.588, 10.338], [-7.589, 11.31, 12.334], [-3.311, 9.284, 12.334], [0.389, 2.84, 12.344], [-2.003, 6.976, 12.344], [-5.994, 8.54, 12.333], [-4.917, 12.048, 12.333], [-4.638, 6.185, 12.377], [3.044, 3.645, 12.378], [1.548, 6.268, 12.51], [-3.125, 11.638, 14.26], [-5.454, 10.294, 14.265], [-0.325, 6.79, 14.379], [1.066, 4.382, 14.385], [-2.657, 5.446, 14.398], [-1.266, 3.035, 14.394], [0.136, 0.615, 14.566], [-4.052, 7.868, 14.565], [2.465, 1.963, 14.568], [-1.721, 9.211, 14.566], [-3.656, 9.874, 16.507], [-5.902, 8.382, 16.491], [-4.482, 5.916, 16.549], [-2.199, 7.348, 16.519], [2.892, 3.91, 16.55], [0.612, 2.482, 16.517], [-7.247, 10.711, 16.507], [-5.002, 12.204, 16.495], [-0.791, 4.914, 16.507], [1.536, 6.257, 16.511], [-5.453, 10.288, 18.628], [-4.057, 7.878, 18.551], [-1.73, 9.223, 18.557], [-0.327, 6.788, 18.61], [1.064, 4.375, 18.616], [2.472, 1.946, 18.55], [0.146, 0.608, 18.553], [-3.123, 11.637, 18.632], [-2.651, 5.449, 18.609], [-1.26, 3.038, 18.613], [-3.567, 9.72, 20.667], [-5.92, 8.423, 20.658], [-4.536, 6.013, 20.661], [-2.192, 7.327, 20.645], [2.954, 3.807, 20.657], [0.606, 2.495, 20.651], [-7.336, 10.865, 20.67], [-4.981, 12.161, 20.641], [-0.795, 4.918, 20.68], [1.537, 6.262, 20.654], [-5.446, 10.3, 22.728], [-4.051, 7.872, 22.752], [-1.73, 9.211, 22.746], [-0.34, 6.8, 22.74], [1.08, 4.384, 22.72], [2.462, 1.955, 22.755], [0.131, 0.592, 22.752], [-3.123, 11.631, 22.724], [-2.661, 5.448, 22.742], [-1.246, 3.024, 22.723]]}}, {"contact_face": "(110)", "contact_strains_percent": [3.5, -5.0], "area_angstrom2": 66.8, "formula": "Al72N72Pd46Sn16", "electron_barrier_eV": 3.54, "hole_barrier_eV": 2.07, "interface_energy_J_per_m2": 2.33, "rough_electron_barrier_at_the_opposite_face_eV": 2.4, "k_mesh": [6, 2, 1], "largest_force_eV_per_angstrom": 0.093, "relaxation_settled": true, "thickest_mixed_layer_angstrom": 0.0, "contact_atoms": 62, "contact_atoms_over_3.6_angstrom_from_the_semiconductors": 43, "structure_from_the_learned_potential": {"lattice_angstrom": [[4.659, 2.69, 0.0], [-6.212, 10.759, 0.0], [-1.91, 1.555, 37.804]], "species": ["Pd", "Pd", "Pd", "Pd", "Pd", "Pd", "Pd", "Sn", "Sn", "Sn", "Pd", "Pd", "Pd", "Pd", "Pd", "Pd", "Pd", "Pd", "Al", "Al", "Al", "Al", "Al", "Al", "Al", "Al", "N", "N", "N", "N", "N", "N", "N", "N", "Al", "Al", "Al", "Al", "Al", "Al", "Al", "Al", "N", "N", "N", "N", "N", "N", "N", "N", "Al", "Al", "Al", "Al", "Al", "Al", "Al", "Al", "N", "N", "N", "N", "N", "N", "N", "N", "Al", "Al", "Al", "Al", "Al", "Al", "Al", "Al", "N", "N", "N", "N", "N", "N", "N", "N", "Al", "Al", "Al", "Al", "Al", "Al", "Al", "Al", "N", "N", "N", "N", "N", "N", "N", "N", "Al", "Al", "Al", "Al", "Al", "Al", "Al", "Al", "N", "N", "N", "N", "N", "N", "N", "N", "Al", "Al", "Al", "Al", "Al", "Al", "Al", "Al", "N", "N", "N", "N", "N", "N", "N", "N", "Al", "Al", "Al", "Al", "Al", "Al", "Al", "Al", "N", "N", "N", "N", "N", "N", "N", "N", "Al", "Al", "Al", "Al", "Al", "Al", "Al", "Al", "N", "N", "N", "N", "N", "N", "N", "N", "Pd", "Sn", "Pd", "Sn", "Sn", "Pd", "Sn", "Pd", "Pd", "Pd", "Pd", "Pd", "Pd", "Pd", "Sn", "Sn", "Pd", "Sn", "Pd", "Pd", "Pd", "Pd", "Pd", "Pd", "Pd", "Pd", "Pd", "Sn", "Pd", "Sn", "Pd", "Sn", "Pd", "Pd", "Pd", "Pd", "Pd", "Pd", "Pd", "Sn", "Pd", "Sn", "Pd", "Sn"], "cartesian_positions_angstrom": [[-1.274, 10.211, -15.168], [0.617, 1.718, -15.116], [-1.522, 5.334, -15.061], [0.811, 6.67, -15.171], [2.948, 3.071, -15.113], [-3.598, 8.868, -14.977], [0.732, 4.195, -13.719], [-1.607, 2.858, -13.648], [-3.667, 6.433, -13.586], [-5.736, 10.046, -13.578], [-3.427, 11.416, -13.556], [-1.322, 7.76, -13.508], [-1.18, 10.277, -12.392], [-1.454, 5.246, -12.311], [0.526, 1.782, -12.324], [0.863, 6.62, -12.345], [2.895, 3.114, -12.3], [-3.466, 8.954, -12.225], [-1.535, 8.097, -10.408], [-3.081, 10.764, -10.343], [-1.506, 2.674, -10.291], [-0.023, 0.059, -10.268], [1.574, 8.023, -10.25], [0.002, 5.394, -10.221], [-0.03, 10.753, -10.201], [1.557, 2.683, -10.184], [0.014, 8.939, -9.706], [-1.575, 11.702, -9.692], [-1.566, 6.322, -9.699], [-4.633, 11.626, -9.678], [0.002, 3.599, -9.658], [-3.09, 8.962, -9.696], [1.594, 6.233, -9.648], [3.098, 3.61, -9.601], [-0.004, 8.954, -7.766], [-1.564, 11.665, -7.754], [-1.558, 6.291, -7.757], [-4.653, 11.642, -7.74], [-3.098, 8.968, -7.759], [-0.005, 3.587, -7.724], [1.563, 6.268, -7.724], [3.106, 3.592, -7.695], [-0.001, 10.757, -7.214], [-3.105, 5.381, -7.192], [-0.006, 5.386, -7.184], [1.549, 2.681, -7.174], [-3.101, 10.754, -7.181], [-6.208, 10.756, -7.168], [-1.554, 8.073, -7.183], [-1.55, 2.693, -7.149], [-4.658, 8.068, -5.281], [-3.103, 10.755, -5.265], [1.553, 8.073, -5.27], [-1.553, 8.071, -5.268], [3.107, 5.382, -5.246], [-0.003, 5.383, -5.265], [0.005, -0.004, -5.257], [1.551, 2.686, -5.259], [-1.55, 11.651, -4.692], [1.556, 0.894, -4.687], [-0.0, 8.968, -4.695], [-3.109, 8.962, -4.694], [1.55, 6.28, -4.69], [-1.555, 6.277, -4.691], [3.106, 3.583, -4.688], [0.002, 3.59, -4.686], [-1.553, 11.656, -2.781], [1.553, 0.897, -2.781], [0.0, 8.966, -2.781], [-3.106, 8.966, -2.781], [1.553, 6.276, -2.781], [-1.553, 6.276, -2.781], [3.106, 3.586, -2.781], [0.0, 3.586, -2.781], [-4.659, 8.069, -2.193], [-3.106, 10.759, -2.193], [1.553, 8.069, -2.193], [-1.553, 8.069, -2.193], [3.106, 5.38, -2.193], [0.0, 5.38, -2.193], [0.0, 0.0, -2.193], [1.553, 2.69, -2.193], [-4.659, 8.069, -0.294], [-3.106, 10.759, -0.294], [1.553, 8.069, -0.294], [-1.553, 8.069, -0.294], [3.106, 5.38, -0.294], [0.0, 5.38, -0.294], [0.0, 0.0, -0.294], [1.553, 2.69, -0.294], [-1.553, 11.656, 0.294], [1.553, 0.897, 0.294], [0.0, 8.966, 0.294], [-3.106, 8.966, 0.294], [1.553, 6.276, 0.294], [-1.553, 6.276, 0.294], [3.106, 3.586, 0.294], [0.0, 3.586, 0.294], [-1.553, 11.656, 2.193], [1.553, 0.897, 2.193], [0.0, 8.966, 2.193], [-3.106, 8.966, 2.193], [1.553, 6.276, 2.193], [-1.553, 6.276, 2.193], [3.106, 3.586, 2.193], [0.0, 3.586, 2.193], [-4.659, 8.069, 2.781], [-3.106, 10.759, 2.781], [1.553, 8.069, 2.781], [-1.553, 8.069, 2.781], [3.106, 5.38, 2.781], [0.0, 5.38, 2.781], [0.0, 0.0, 2.781], [1.553, 2.69, 2.781], [-4.656, 8.065, 4.692], [-3.105, 10.755, 4.683], [1.551, 8.074, 4.688], [-1.549, 8.073, 4.685], [3.106, 5.381, 4.672], [-0.003, 5.382, 4.678], [0.004, -0.003, 4.677], [1.551, 2.685, 4.684], [-1.555, 11.656, 5.268], [1.552, 0.89, 5.276], [-0.001, 8.963, 5.292], [-3.102, 8.964, 5.276], [1.554, 6.273, 5.262], [-1.551, 6.28, 5.272], [3.109, 3.588, 5.254], [-0.005, 3.588, 5.267], [3.112, 3.583, 7.141], [1.552, 6.279, 7.153], [-0.007, 3.594, 7.163], [-1.557, 11.651, 7.169], [-1.553, 6.291, 7.176], [-3.093, 8.964, 7.185], [-4.658, 11.642, 7.183], [-0.007, 8.962, 7.216], [1.557, 2.701, 7.714], [-4.658, 8.088, 7.751], [-3.088, 5.367, 7.75], [0.005, 5.387, 7.757], [3.097, 5.369, 7.757], [-3.099, 10.756, 7.776], [4.641, 2.682, 7.767], [-1.562, 8.061, 7.812], [1.574, 2.674, 9.585], [-4.623, 8.086, 9.646], [-3.07, 5.394, 9.648], [-0.019, 5.421, 9.651], [3.065, 5.356, 9.641], [-1.554, 13.436, 9.676], [-3.11, 10.739, 9.7], [-1.564, 8.062, 9.79], [0.023, 8.972, 10.109], [1.536, 0.919, 10.112], [-0.007, 3.579, 10.112], [-1.545, 11.641, 10.27], [1.55, 6.275, 10.27], [-1.536, 6.25, 10.298], [-3.112, 8.98, 10.304], [3.086, 3.576, 10.284], [0.643, 9.315, 12.082], [0.055, 3.388, 12.162], [1.333, 1.06, 12.198], [-1.276, 11.131, 12.368], [1.236, 6.743, 12.413], [-1.328, 5.835, 12.569], [3.223, 3.324, 12.53], [-3.309, 9.317, 12.581], [1.221, 4.637, 14.07], [-0.899, 8.317, 14.062], [-3.084, 11.846, 14.21], [-1.287, 3.417, 14.33], [-5.416, 10.418, 14.352], [-3.236, 6.988, 14.503], [-3.21, 9.407, 15.53], [-1.091, 5.809, 15.498], [3.255, 3.528, 15.634], [0.916, 2.153, 15.612], [1.171, 7.158, 15.66], [-0.886, 10.682, 15.7], [-3.506, 6.805, 17.244], [-1.191, 8.147, 16.906], [-5.491, 10.456, 17.157], [-3.162, 11.795, 17.021], [-1.344, 3.256, 17.101], [0.971, 4.606, 16.939], [-3.251, 9.343, 18.463], [-0.937, 10.703, 18.472], [0.903, 2.187, 18.478], [3.225, 3.528, 18.47], [-1.179, 5.752, 18.424], [1.155, 7.066, 18.448], [-0.951, 8.269, 19.764], [-3.281, 6.929, 19.988], [-3.063, 11.849, 19.828], [-5.389, 10.511, 19.984], [1.044, 4.655, 19.838], [-1.284, 3.308, 19.897], [-0.923, 10.698, 21.308], [-3.25, 9.352, 21.335], [3.224, 3.507, 21.316], [0.891, 2.174, 21.356], [1.157, 7.11, 21.314], [-1.157, 5.756, 21.294]]}, "structure_relaxed_in_r2scan": {"lattice_angstrom": [[4.659, 2.69, 0.0], [-6.212, 10.759, 0.0], [-1.894, 1.584, 37.852]], "species": ["Pd", "Pd", "Pd", "Pd", "Pd", "Pd", "Pd", "Sn", "Sn", "Sn", "Pd", "Pd", "Pd", "Pd", "Pd", "Pd", "Pd", "Pd", "Al", "Al", "Al", "Al", "Al", "Al", "Al", "Al", "N", "N", "N", "N", "N", "N", "N", "N", "Al", "Al", "Al", "Al", "Al", "Al", "Al", "Al", "N", "N", "N", "N", "N", "N", "N", "N", "Al", "Al", "Al", "Al", "Al", "Al", "Al", "Al", "N", "N", "N", "N", "N", "N", "N", "N", "Al", "Al", "Al", "Al", "Al", "Al", "Al", "Al", "N", "N", "N", "N", "N", "N", "N", "N", "Al", "Al", "Al", "Al", "Al", "Al", "Al", "Al", "N", "N", "N", "N", "N", "N", "N", "N", "Al", "Al", "Al", "Al", "Al", "Al", "Al", "Al", "N", "N", "N", "N", "N", "N", "N", "N", "Al", "Al", "Al", "Al", "Al", "Al", "Al", "Al", "N", "N", "N", "N", "N", "N", "N", "N", "Al", "Al", "Al", "Al", "Al", "Al", "Al", "Al", "N", "N", "N", "N", "N", "N", "N", "N", "Al", "Al", "Al", "Al", "Al", "Al", "Al", "Al", "N", "N", "N", "N", "N", "N", "N", "N", "Pd", "Sn", "Pd", "Sn", "Sn", "Pd", "Sn", "Pd", "Pd", "Pd", "Pd", "Pd", "Pd", "Pd", "Sn", "Sn", "Pd", "Sn", "Pd", "Pd", "Pd", "Pd", "Pd", "Pd", "Pd", "Pd", "Pd", "Sn", "Pd", "Sn", "Pd", "Sn", "Pd", "Pd", "Pd", "Pd", "Pd", "Pd", "Pd", "Sn", "Pd", "Sn", "Pd", "Sn"], "cartesian_positions_angstrom": [[-1.411, 10.105, -15.296], [0.621, 1.708, -15.182], [-1.589, 5.31, -15.072], [0.758, 6.608, -15.281], [2.944, 3.07, -15.168], [-3.726, 8.755, -14.899], [0.725, 4.18, -13.806], [-1.612, 2.836, -13.7], [-3.645, 6.363, -13.638], [-5.754, 10.093, -13.636], [-3.414, 11.409, -13.632], [-1.327, 7.739, -13.468], [-1.06, 10.338, -12.534], [-1.413, 5.188, -12.326], [0.498, 1.772, -12.371], [0.896, 6.608, -12.411], [2.878, 3.095, -12.361], [-3.393, 9.042, -12.202], [-1.534, 8.089, -10.393], [-3.084, 10.764, -10.312], [-1.507, 2.68, -10.29], [-0.038, 0.084, -10.295], [1.58, 8.004, -10.286], [0.004, 5.398, -10.242], [-0.036, 10.754, -10.252], [1.563, 2.683, -10.226], [0.019, 8.942, -9.716], [-1.571, 11.71, -9.7], [-1.568, 6.321, -9.688], [-4.633, 11.629, -9.666], [0.011, 3.601, -9.654], [-3.094, 8.956, -9.689], [1.591, 6.23, -9.626], [3.09, 3.618, -9.584], [0.0, 8.955, -7.788], [-1.561, 11.672, -7.774], [-1.56, 6.29, -7.768], [-4.654, 11.646, -7.752], [-3.1, 8.964, -7.768], [-0.002, 3.589, -7.74], [1.564, 6.265, -7.73], [3.102, 3.595, -7.704], [-0.004, 10.757, -7.209], [-3.106, 5.382, -7.185], [-0.009, 5.387, -7.174], [1.547, 2.681, -7.162], [-3.098, 10.754, -7.182], [-6.207, 10.759, -7.162], [-1.551, 8.076, -7.182], [-1.546, 2.697, -7.138], [-4.66, 8.068, -5.284], [-3.103, 10.756, -5.271], [1.551, 8.074, -5.272], [-1.552, 8.072, -5.272], [3.108, 5.384, -5.247], [-0.005, 5.384, -5.265], [0.004, -0.004, -5.26], [1.551, 2.686, -5.258], [-1.55, 11.651, -4.689], [1.557, 0.893, -4.684], [-0.001, 8.969, -4.692], [-3.109, 8.963, -4.694], [1.55, 6.281, -4.686], [-1.556, 6.28, -4.688], [3.107, 3.584, -4.684], [0.003, 3.591, -4.679], [-1.553, 11.656, -2.781], [1.553, 0.897, -2.781], [0.0, 8.966, -2.781], [-3.106, 8.966, -2.781], [1.553, 6.276, -2.781], [-1.553, 6.276, -2.781], [3.106, 3.586, -2.781], [0.0, 3.586, -2.781], [-4.659, 8.069, -2.193], [-3.106, 10.759, -2.193], [1.553, 8.069, -2.193], [-1.553, 8.069, -2.193], [3.106, 5.38, -2.193], [0.0, 5.38, -2.193], [0.0, 0.0, -2.193], [1.553, 2.69, -2.193], [-4.659, 8.069, -0.294], [-3.106, 10.759, -0.294], [1.553, 8.069, -0.294], [-1.553, 8.069, -0.294], [3.106, 5.38, -0.294], [0.0, 5.38, -0.294], [0.0, 0.0, -0.294], [1.553, 2.69, -0.294], [-1.553, 11.656, 0.294], [1.553, 0.897, 0.294], [0.0, 8.966, 0.294], [-3.106, 8.966, 0.294], [1.553, 6.276, 0.294], [-1.553, 6.276, 0.294], [3.106, 3.586, 0.294], [0.0, 3.586, 0.294], [-1.553, 11.656, 2.193], [1.553, 0.897, 2.193], [0.0, 8.966, 2.193], [-3.106, 8.966, 2.193], [1.553, 6.276, 2.193], [-1.553, 6.276, 2.193], [3.106, 3.586, 2.193], [0.0, 3.586, 2.193], [-4.659, 8.069, 2.781], [-3.106, 10.759, 2.781], [1.553, 8.069, 2.781], [-1.553, 8.069, 2.781], [3.106, 5.38, 2.781], [0.0, 5.38, 2.781], [0.0, 0.0, 2.781], [1.553, 2.69, 2.781], [-4.657, 8.065, 4.693], [-3.107, 10.755, 4.684], [1.55, 8.074, 4.69], [-1.551, 8.072, 4.686], [3.103, 5.381, 4.674], [-0.005, 5.382, 4.68], [0.002, -0.004, 4.679], [1.549, 2.686, 4.686], [-1.556, 11.654, 5.263], [1.551, 0.891, 5.272], [-0.003, 8.963, 5.288], [-3.102, 8.964, 5.272], [1.551, 6.274, 5.261], [-1.553, 6.28, 5.273], [3.108, 3.589, 5.25], [-0.008, 3.589, 5.265], [3.108, 3.584, 7.139], [1.548, 6.276, 7.156], [-0.012, 3.595, 7.164], [-1.56, 11.649, 7.164], [-1.554, 6.291, 7.18], [-3.094, 8.963, 7.181], [-4.661, 11.639, 7.181], [-0.009, 8.96, 7.21], [1.553, 2.7, 7.7], [-4.658, 8.085, 7.741], [-3.091, 5.367, 7.746], [0.001, 5.386, 7.761], [3.093, 5.371, 7.754], [-3.101, 10.754, 7.767], [4.638, 2.679, 7.752], [-1.562, 8.063, 7.809], [1.572, 2.674, 9.574], [-4.632, 8.086, 9.635], [-3.078, 5.389, 9.646], [-0.024, 5.418, 9.664], [3.059, 5.356, 9.645], [-1.565, 13.431, 9.663], [-3.113, 10.738, 9.693], [-1.565, 8.065, 9.786], [0.023, 8.977, 10.113], [1.528, 0.915, 10.081], [-0.005, 3.575, 10.112], [-1.547, 11.634, 10.254], [1.542, 6.28, 10.275], [-1.549, 6.255, 10.291], [-3.12, 8.976, 10.298], [3.082, 3.57, 10.258], [0.695, 9.345, 12.084], [0.12, 3.339, 12.157], [1.326, 0.991, 12.173], [-1.268, 11.138, 12.366], [1.232, 6.759, 12.425], [-1.295, 5.815, 12.57], [3.262, 3.335, 12.529], [-3.352, 9.366, 12.561], [1.089, 4.635, 14.119], [-0.876, 8.358, 14.014], [-3.014, 11.901, 14.152], [-1.374, 3.339, 14.202], [-5.355, 10.477, 14.41], [-3.199, 6.986, 14.512], [-3.175, 9.427, 15.494], [-1.104, 5.739, 15.52], [3.235, 3.531, 15.617], [0.903, 2.159, 15.632], [1.15, 7.138, 15.628], [-0.849, 10.708, 15.703], [-3.524, 6.772, 17.26], [-1.223, 8.123, 16.818], [-5.546, 10.438, 17.221], [-3.198, 11.76, 16.945], [-1.292, 3.301, 17.008], [1.035, 4.635, 16.975], [-3.251, 9.344, 18.454], [-0.93, 10.706, 18.461], [0.9, 2.183, 18.472], [3.215, 3.55, 18.457], [-1.167, 5.759, 18.411], [1.18, 7.052, 18.438], [-0.912, 8.289, 19.685], [-3.247, 6.944, 20.013], [-3.004, 11.9, 19.752], [-5.325, 10.549, 20.084], [1.028, 4.636, 19.851], [-1.312, 3.289, 19.853], [-0.947, 10.698, 21.311], [-3.249, 9.319, 21.307], [3.236, 3.496, 21.354], [0.874, 2.218, 21.317], [1.166, 7.127, 21.321], [-1.139, 5.751, 21.243]]}}], "notes_on_the_results": {"notes": ["the search could add or remove atoms at the chemical potentials given, as if from a reservoir, and the interface energy includes what that gained; had the two crystals been their only source, with pure elements left over, the same cells would give 2.19 J/m², or less if those elements reacted in turn"]}, "run_times": ["structure search with the learned potential PET-MAD, 3 runs (77 to 241 atoms): 398 to 851 s each on 16 vCPUs (Intel Xeon).", "r²SCAN relaxation in our DFT code, 2 runs (206 to 241 atoms): 901 to 1,142 s each on 16 vCPUs (AMD EPYC).", "r²SCAN single point in our DFT code (241 atoms): 1,935 s on 16 vCPUs (AMD EPYC).", "r²SCAN single point in our DFT code (206 atoms): 272 s on 16 vCPUs (Intel Xeon)."]}